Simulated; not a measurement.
{"material": "amorphous Si₉₅Ca₅ oxide", "nominal_atomic_percent": {"Ca": 1.69, "O": 66.1, "Si": 32.2}, "how_its_cells_were_made": "The learned potential PET-MAD-S 1.6 cooled 6 melts of about 100 atoms (starting temperature 4200 to 4500 K) at 93 to 99 K/ps, with its pressure corrected to DFT's, to 45% of their starting temperature, and then to 300 K in a few ps. VASP, in r²SCAN+rVV10 without spin, then relaxed each glass's atoms and volume at 0 K. Springs kept the hot anions from pairing. So fast a quench leaves more disorder than a real glass has, and the composition may really crystallise or unmix.", "cell": "Number 5 of 6. One cell's values scatter about the glass's.", "atoms_in_the_cell": {"Ca": 2, "O": 66, "Si": 32}, "structure": {"method": "A learned potential's quench, last relaxed in r²SCAN+rVV10 by our DFT code.", "cubic_cell_side_angstrom": 11.358, "positions_angstrom": {"Ca": [[10.29, 7.68, 3.34], [4.48, 4.71, 5.03]], "O": [[7.31, 8.85, 0.87], [6.1, 11.35, 6.31], [9.62, 6.73, 10.04], [6.77, 10.34, 10.15], [2.96, 4.66, 3.12], [2.16, 3.58, 5.36], [6.41, 3.1, 11.02], [0.02, 1.03, 9.12], [0.6, 4.07, 3.51], [9.93, 8.52, 0.63], [7.21, 3.61, 2.03], [9.37, 3.89, 3.53], [1.62, 2.86, 10.22], [3.2, 8.81, 3.41], [9.77, 2.31, 7.56], [3.75, 2.55, 3.87], [2.93, 10.43, 10.25], [8.2, 0.1, 4.67], [10.61, 0.41, 3.55], [1.6, 10.77, 4.1], [1.15, 2.95, 7.7], [4.26, 10.37, 7.96], [5.24, 6.59, 4.04], [0.94, 7.51, 2.71], [9.15, 9.34, 9.65], [3.11, 7.8, 10.27], [4.79, 9.31, 0.31], [0.24, 8.45, 9.78], [8.75, 0.59, 9.25], [0.64, 1.42, 5.55], [10.05, 9.61, 5.01], [8.82, 10.92, 0.32], [5.59, 4.15, 6.78], [1.88, 7.36, 8.0], [6.0, 1.24, 3.96], [5.73, 8.81, 6.44], [10.88, 3.81, 5.87], [8.35, 4.4, 6.72], [7.35, 2.2, 6.01], [6.92, 4.7, 4.43], [10.39, 4.83, 8.32], [4.42, 6.56, 8.42], [2.61, 1.0, 8.57], [9.02, 9.78, 2.73], [3.84, 10.37, 5.4], [6.4, 5.28, 9.65], [11.34, 4.86, 10.74], [1.5, 1.88, 3.12], [7.9, 6.15, 2.85], [10.95, 8.53, 7.23], [3.35, 6.82, 1.67], [7.19, 3.01, 8.53], [2.25, 9.09, 1.03], [1.62, 9.97, 8.04], [7.57, 7.38, 5.13], [6.97, 6.93, 7.69], [5.1, 2.02, 1.66], [2.27, 4.59, 0.68], [6.16, 7.8, 10.03], [3.91, 0.01, 2.95], [2.34, 5.33, 9.54], [8.74, 4.25, 10.3], [10.39, 6.06, 4.68], [10.08, 11.06, 7.2], [4.87, 4.64, 1.26], [8.34, 9.07, 6.93]], "Si": [[0.77, 0.78, 4.03], [10.0, 0.9, 8.27], [2.35, 8.0, 2.26], [9.85, 9.56, 6.65], [0.94, 2.88, 6.13], [3.39, 5.22, 1.66], [10.01, 5.16, 9.87], [7.19, 3.9, 9.87], [0.84, 8.58, 8.26], [1.36, 1.93, 8.95], [1.55, 4.43, 10.63], [8.75, 9.54, 1.16], [2.95, 6.75, 9.07], [6.78, 6.37, 4.11], [4.97, 10.22, 6.52], [5.86, 3.36, 1.16], [9.77, 3.88, 7.18], [8.35, 10.69, 10.13], [6.89, 0.9, 5.24], [3.16, 10.31, 3.93], [7.15, 8.04, 6.55], [5.97, 6.63, 8.93], [9.45, 10.75, 3.99], [2.15, 3.33, 3.67], [4.64, 1.45, 3.11], [10.66, 4.59, 4.26], [2.88, 10.77, 8.69], [7.92, 4.5, 3.16], [6.23, 9.06, 11.01], [3.26, 9.14, 11.16], [10.11, 8.23, 10.37], [6.98, 3.48, 6.97]]}}, "density": {"method": "The volume that VASP's r²SCAN+rVV10 gave after the learned potential's quench.", "known_error": "It was 4% from the measured density (root mean square) in 45 oxide glasses and dense films.", "g_per_cm3": 2.31}, "thermal_conductivity": {"method": "Calculated by the harmonic theory of Allen and Feldman, in r²SCAN+rVV10 without spin, by our plane-wave PAW DFT code. That relaxed the cell's atoms again at its volume, to 0.003 eV/Å, and found its force constants by perturbation theory, at 500 eV and Γ. They were interpolated to 4×4×4 wavevectors, with the long-ranged forces of the Born charges. A mode's diffusivity sums its couplings to the others by the heat flux, and we gave that sum's delta function a Gaussian's standard deviation of 1.5 meV, which is four spacings of the lower half of the modes. The modes have Bose–Einstein statistics, and the structure is frozen at every temperature. Anharmonicity, the long free paths of sound waves, any electrons' heat and a film's interfaces are left out.", "known_error": "It usually reads low, and it failed its check on films. For about 55 bulk oxide glasses at room temperature, it gave a median 0.8 of the measured value, and 0.65 to 1.1 for eight in ten. About a quarter of those were measured as diffusivities, which we multiplied by our own heat capacities. For 19 oxide and nitride films the median was 0.8 too, but that range was 0.5 to 1.6, and it predicted the changes between one laboratory's films no better than assuming none. In–Zn and In–Ga–Zn oxides read 0.45 to 0.75, and no oxide of Hf or Zr could be checked. Other temperatures are nearly unchecked, and the cold values can be much lower still, as Si₃N₄'s was at 100 K.", "at_300_k_w_per_m_k": 0.912, "along_x_y_and_z_at_300_k_w_per_m_k": [1.1, 0.823, 0.809], "by_temperature_w_per_m_k": {"100 K": 0.448, "150 K": 0.626, "200 K": 0.751, "250 K": 0.843, "300 K": 0.912, "400 K": 1.01, "500 K": 1.07, "600 K": 1.11}}, "dielectric_response": {"method": "Perturbation theory in r²SCAN+rVV10 by our DFT code, on a shifted 2×2×2 mesh, with the ions' part from the harmonic modes at Γ. One soft mode can dominate that part in a cell.", "known_error": "These weren't themselves checked against measurements. In 356 oxide cells both constants were a median 2% above those of a method in VASP, whose static constant erred by about 25% against measured oxides. That one was 1.6 to 1.8 times too high for five of nine films with much La or Zr, and only 0.4 to 0.6 of the four highest measured constants, those of Nb₂O₅, SrTa₂O₆, LaLuO₃ and a bismuth borate.", "electronic_dielectric_constant": 2.21, "static_dielectric_constant": 4.28, "mean_born_charges_e": {"Ca": 2.31, "O": -1.62, "Si": 3.2}}, "run_times": ["r²SCAN+rVV10 relaxation, perturbation theory with a field and Allen–Feldman sums in our DFT code (100 atoms): 432 s on 16 vCPUs (AMD EPYC)."]}